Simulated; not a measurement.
{"formula": "CaNi3As2", "space_group": "C2/m", "property": "relaxed structure and formation energy", "method": {"name": "r²SCAN", "program": "dft", "known_error": "On magnetic metals in our tests, it missed measured formation enthalpies by 0.08 eV per atom and volumes by 2% on average. Its competing phases and elements may have used any of our builds. Put on one zero, their energies agreed within 0.13 meV per atom in nine of ten, but about one magnetic run in fifty ended in another state."}, "notes": ["A learned potential took the relaxation's first steps, and DFT finished it. No distortion of lower symmetry was looked for, except any that an order of spins or orbitals brings, so the crystal may be unstable against one.", "The hull is built from a list of measured and predicted phases of these elements, in the same method. Most of those were relaxed by a learned potential and then loosely by DFT, which in a few left the potential's cell as it was.", "In our tests the cohesive energies of 22 transition metals missed by 0.4 eV per atom on average, and a compound carries its elements' errors in proportion.", "The states at the Fermi level are averaged over about 0.1 eV.", "A label such as Ca1 counts that element's sites, in the structure's order.", "The formation energy is relative to fcc Ca, ferromagnetic fcc Ni and black As (not its usual form).", "Our list of phases has no other structure of this formula, so none was compared."], "caution": "Some of these results are doubtful; see the notes after them.", "structure": {"cell": {"a": 15.5, "b": 3.8, "c": 9.445, "beta": 106.08}, "sites": [["Ca", "2a", 0, 0, 0], ["Ca", "4i", 0.1562, 0, 0.7026], ["Ni", "2d", 0, 0.5, 0.5], ["Ni", "4i", 0.0477, 0, 0.3389], ["Ni", "4i", 0.2164, 0, 0.3903], ["Ni", "4i", 0.3224, 0, 0.0289], ["Ni", "4i", 0.3744, 0, 0.7931], ["As", "4i", 0.1996, 0, 0.1327], ["As", "4i", 0.3588, 0, 0.5426], ["As", "4i", 0.4661, 0, 0.2211]], "relaxed_in": "r²SCAN", "before_relaxation": {"source": "a calculated one from the Alexandria database", "space_group": "C2/m", "cell": {"a": 15.636, "b": 3.842, "c": 9.534, "beta": 106.48}, "sites": [["Ca", "2a", 0, 0, 0], ["Ca", "4i", 0.1557, 0, 0.701], ["Ni", "2d", 0, 0.5, 0.5], ["Ni", "4i", 0.0472, 0, 0.3366], ["Ni", "4i", 0.2163, 0, 0.3905], ["Ni", "4i", 0.3213, 0, 0.0291], ["Ni", "4i", 0.3744, 0, 0.7942], ["As", "4i", 0.1994, 0, 0.1326], ["As", "4i", 0.3596, 0, 0.5435], ["As", "4i", 0.4654, 0, 0.2201]]}}, "values": {"formation_energy_eV_per_atom": -0.636, "energy_above_hull_meV_per_atom": 0, "cohesive_energy_eV_per_atom": 4.27, "band_gap_eV": 0.0, "states_at_fermi_level_per_eV_per_atom": 0.53, "unenhanced_sommerfeld_coefficient_mJ_per_K2_per_mol_of_atoms": 1.24, "density_g_per_cm3": 6.82, "volume_Å3_per_atom": 14.85, "magnetic_order": "antiferromagnetic", "kind_of_order_is_decided_in_this_method": true, "net_moment_μB_per_formula_unit": 0.0, "dimensions_of_bonding": 3, "is_polar": false, "nearest_neighbours_Å": {"Ni–As": 2.28, "Ca–As": 2.91}, "neighbours": {"Ca1": "6 As (4 at 2.98 and 2 at 3.00 Å) and 6 Ni (4 at 3.02 and 2 at 3.08 Å) [CaAs₆ octahedron, angles 79 to 101°]", "Ca2": "6 As (2 at 2.91, 2 at 2.95 and 2 at 3.02 Å) and 5 Ni (2 at 3.04, 1 at 3.08 and 2 at 3.11 Å) [CaAs₆ trigonal prism; 2 more As at 3.84 to 3.93 Å]", "Ni1": "4 As (2 at 2.33 and 2 at 2.54 Å) and 4 Ni at 2.66 Å", "Ni2": "4 As (2 at 2.38 and 2 at 2.46 Å), 5 Ni (1 at 2.52, 2 at 2.66 and 2 at 2.73 Å) and 2 Ca at 3.08 Å", "Ni3": "4 As (1 at 2.28, 1 at 2.37 and 2 at 2.40 Å) and 5 Ni (1 at 2.52, 2 at 2.69 and 2 at 2.79 Å) [NiAs₄ tetrahedron, angles 104 to 117°]", "Ni4": "4 As (1 at 2.37, 2 at 2.40 and 1 at 2.45 Å) and 3 Ni (1 at 2.57 and 2 at 2.87 Å) [NiAs₄ tetrahedron, angles 105 to 114°]", "Ni5": "4 As (1 at 2.31, 2 at 2.42 and 1 at 2.51 Å) and 5 Ni (1 at 2.57, 2 at 2.69 and 2 at 2.73 Å)", "As1": "6 Ni (2 at 2.37, 2 at 2.40 and 2 at 2.42 Å) and 3 Ca (1 at 3.00 and 2 at 3.02 Å)", "As2": "7 Ni at 2.28 to 2.46 Å and 2 Ca at 2.95 Å", "As3": "5 Ni at 2.38 to 2.54 Å and 4 Ca (2 at 2.91 and 2 at 2.98 Å)"}, "shortest_distances_of_other_pairs_Å": {"Ca–Ca": 3.8}, "lowest_mixture_of_other_formulas": [{"formula": "CaNi5As3", "space_group": "Cmcm", "share_of_atoms": 0.429, "formation_energy_eV_per_atom": -0.536, "structure_is_by_analogy": true}, {"formula": "Ca2Ni7As4", "space_group": "Pmn2_1", "share_of_atoms": 0.309, "formation_energy_eV_per_atom": -0.59, "structure_is_by_analogy": true}, {"formula": "Ca3Ni4As4", "space_group": "Immm", "share_of_atoms": 0.262, "formation_energy_eV_per_atom": -0.83, "structure_is_from": "OQMD"}], "energy_above_that_mixture_meV_per_atom": -7}, "notes_on_the_results": {"notes": ["Through its 6 As, Ca1 shares edges with 4 Ca and 10 Ni, and corners with 8 Ca (Ca–As–Ca 138 to 148°) and 12 Ni. Through its 6 As, Ca2 shares faces with 2 Ca, edges with 1 Ca and 11 Ni, and corners with 4 Ca (Ca–As–Ca 138 to 148°) and 14 Ni. Through its 4 As, each Ni shares edges with 3 to 5 Ca and 3 to 7 Ni, and corners with 3 to 6 Ca and 6 to 13 Ni (Ni–As–Ni 103 to 144°).", "The relaxed crystal is itself among the listed phases, one from Alexandria.", "DFT often gives a metal weak moments that the real one lacks, so this one's may not be real."]}, "run_times": {"relaxation_and_ground_state": ["The learned potential PET-OMat, first guess at the structure, which DFT may not use (18 atoms): 14 s on 4 vCPUs (AMD EPYC).", "r²SCAN single point (18 atoms, 36 k-points, spin-polarised): 59 s on 4 vCPUs (Intel Xeon).", "r²SCAN single point, 17 runs: from 14 s (18 atoms, 120 k-points, spin-polarised, light settings) to 2.4 min (36 atoms, 196 k-points, spin-polarised) on 16 vCPUs, summing to 13 min.", "r²SCAN relaxation (18 atoms, 144 k-points, spin-polarised, 5 steps): 39 s on 16 vCPUs (AMD EPYC).", "r²SCAN single point, 5 runs (36 atoms, spin-polarised, light settings): from 3.3 min (72 k-points) to 9.3 min (60 k-points) on 16 vCPUs, summing to 30 min.", "r²SCAN single point with band energies (36 atoms, 196 k-points, bands at 147 k-points, spin-polarised): 4.0 min on 16 vCPUs (Intel Xeon).", "Together these used 13 vCPU-hours."]}}